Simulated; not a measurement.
{"formula": "Ba2Sr3As4", "space_group": "P2_1/c", "property": "point defect", "of": {"defect": "Si on As's site", "site": ["As", "4e", 0.003, 0.1085, 0.6097]}, "method": {"name": "r²SCAN+rVV10 supercell at one k-point, searched from several starting structures in PBEsol, corrected for its size, and set against HSE06's band edges", "program": "VASP 6.6.1, with our DFT code for the band edges and the permittivity, and pydefect 0.10.1 for the correction", "known_error": "Twenty-four acceptors' levels were 0.26 eV from measured ones on average, and mostly too deep; formation energies were 0.5 eV off for Schottky and Frenkel pairs, nearly all in halides, and a like calculation of neutral oxygen vacancies was 0.8 eV off."}, "notes": ["Each charge's spin was chosen in PBEsol, at a k-point that splits degenerate levels, so a higher one may be the true one. Only the nearest neighbours are listed, so longer bonds may be left out."], "caution": "Some of these results are doubtful; see the notes after them.", "values": {"host_band_gap_eV": 1.29, "stable_charges": null, "transition_levels": [{"charges": "0/-1", "above_valence_band_eV": null, "below_conduction_band_eV": null}], "formation_energy_with_fermi_level_at_valence_band_top_eV": {"0": null, "-1": 1.12}, "formation_energy_with_fermi_level_in_mid_gap_eV": 0.48, "growth_for_these_energies": {"favours_the_defect": "most", "chemical_potentials_from_elements_at_0_K_eV": {"Si": -0.11, "As": -1.62}, "in_equilibrium_with": ["solid Ba₅As₄ (structure by analogy)", "solid Sr₃As₂ (structure by analogy)", "solid BaSi₂ from the Materials Project"]}}, "structure": {"cell": {"a": 8.911, "b": 8.352, "c": 8.284, "beta": 114.13}, "sites": [["Ba", "4e", 0.3058, 0.1785, 0.4529], ["Sr", "2a", 0, 0, 0], ["Sr", "4e", 0.2854, 0.6516, 0.288], ["As", "4e", 0.003, 0.1085, 0.6097], ["As", "4e", 0.3954, 0.5349, 0.6785]], "relaxed_in": "r²SCAN+rVV10", "starting_structure": "a guess, made by putting other elements into another crystal's structure, and relaxing or resizing it with learned potentials"}, "ground_state": {"method": "r²SCAN+rVV10", "program": "our DFT code", "energy_above_hull_meV_per_atom": 0, "magnetic_order": "none"}, "notes_on_the_results": {"notes": ["Charges from +1 to −1 were calculated, in a supercell of 54 atoms whose images lie 11.8 Å apart. There, at one k-point, VASP relaxed eight defect structures with PBEsol, and then, with r²SCAN+rVV10, the best at each charge that the defect held. A relaxation stops, often at its first step in the second functional, once it is predicted to gain under 4 meV more in the first or 8 meV in the second, and that gain is counted. One that runs out of steps may have up to 50 meV left. The size correction (after Kumagai and Oba) uses a static permittivity of 18 to 21 by axis. Of two sites it is on the one that is lowest at a charge of −1, by 1.13 eV in PBEsol. Its other charges were started only there, and on another site its levels may differ.", "Aligned by the mean electrostatic potential, HSE06's valence-band top lies 0.22 eV below r²SCAN+rVV10's, and its conduction-band bottom 0.16 eV above r²SCAN+rVV10's, whose gap is 0.91 eV with the supercell's settings. Unless it is said below, a deep level stays put while those edges move, so its depth changes by that edge's shift.", "The level (0/−1) isn't settled: at a charge of 0, its hole might trap itself in so polar a crystal, and no distortion that would trap it was calculated. Whatever that state's energy, the charges +1 and −1 cross 0.41 eV above the valence-band top and 0.88 eV below the conduction-band bottom, so the acceptor level is at least that deep.", "At a charge of −1, it has 1 As at 2.54 Å, where As had 1 As at 2.55 Å. At a charge of +1, with two unpaired electrons and 59% of the atoms' spin on one Si and one As, it has 1 As at 2.36 Å, where As had 1 As at 2.55 Å.", "These further numbers aren't settled. A state at a charge of 0 isn't counted, since a carrier might trap itself more deeply. If it is counted, then by r²SCAN+rVV10's own states, at +1, 0 and −1, (+1/0) lies 0.19 eV above the valence-band top, and (0/−1) lies 0.63 eV above the valence-band top.", "Whether a charge more positive than 0 is stable isn't known, since that turns on an energy that this method can't give.", "These numbers aren't settled, and are only for information. The charges that came out stable are +1 and −1. With the Fermi level at the valence-band top, the formation energy came out at 0.31 eV at a charge of +1 and 1.08 eV or less at 0. A bound isn't a run's energy, but that of the next charge with a weakly bound carrier added. Counted from the valence-band top, the runs put the level (+1/−1) at 0.41 eV.", "With the Fermi level less than 0.17 eV below the conduction-band bottom its energy is below zero, so it would form until it had pushed the Fermi level back.", "The remaining notes are on the crystal's structure and ground state.", "At its size, the gap in r²SCAN+rVV10 is typically 20 to 40% too narrow, by our tests, and can be under half the real one."]}, "run_times": {"this_property": ["Our DFT code, r²SCAN single point (18 atoms, 16 k-points): 13 s on 4 vCPUs (Intel Xeon).", "Our DFT code, r²SCAN single point (18 atoms, 72 k-points): 20 s on 16 vCPUs (Intel Xeon).", "Our DFT code, r²SCAN single point with band energies, 4 runs (18 atoms, 16 k-points): from 10 s (bands at 20 k-points) to 20 s (bands at 55 k-points) on 16 vCPUs (Intel Xeon), summing to 61 s.", "Our DFT code, r²SCAN single point with band energies, 3 runs (18 atoms): from 24 s (16 k-points, bands at 5 k-points) to 43 s (36 k-points, bands at 4 k-points) on 4 vCPUs (Intel Xeon), summing to 92 s.", "Our DFT code, HSE06 single point with band energies (18 atoms, 36 k-points, bands at 7 k-points): 10 min on 32 vCPUs (Intel Xeon).", "Our DFT code, r²SCAN DFPT Γ-point phonons, permittivity and Born charges with their ground state (18 atoms, 40 k-points, 192-point k-mesh for the field's response in a reduced basis): 27 min on 16 vCPUs (Intel Xeon).", "pydefect, finite-size charge corrections, 8 runs: 2 to 3 s each on 4 vCPUs (AMD EPYC), summing to 17 s.", "Its runs, timed or not, include those on the perfect crystal, and any on an element, but not those behind its hull of competing phases."]}}